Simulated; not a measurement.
{"formula": "YbMoO4Cl", "space_group": "P-1", "property": "magnetic ordering temperature, exchange couplings and magnons", "method": {"name": "r²SCAN fit to collinear orders' energies, with a classical Monte Carlo", "program": "The DFT code and UppASD 6.0.2", "known_error": "Our tests had too few crystals with such spins to give its error."}, "notes": ["These values belong to the calculated collinear order, which may well not be the real one, and another order would have others.", "The couplings are from the energies of collinear orders, with the relaxed crystal held. 18 runs were made, in cells of up to 56 atoms. The k-meshes have 24 to 48 points.", "The Curie–Weiss temperature is much rougher than an ordering temperature, and can have the wrong sign where couplings compete.", "With the same couplings, quantum spins S would have mean-field and Curie–Weiss temperatures (S + 1)/S times as large as these classical ones.", "The remaining notes are on the crystal's structure and ground state.", "r²SCAN binds trivalent Yb too weakly, by about 0.6 eV for each Yb atom beyond its usual error, and divalent YbCl₂ by 0.4, in our tests against measurement. It also puts Yb's filled 4f levels too high, which narrows the gap of a compound of divalent Yb or closes it.", "Beside the open 4f shell of trivalent Ce, Eu or Yb, the gap in r²SCAN usually opens at the 4f levels, and was 4 to 8 times too narrow in our tests on five oxides.", "r²SCAN can choose the wrong magnetic order, or give one to a crystal that really has none."], "caution": "Some of these results are doubtful; see the notes after them.", "structure": {"cell": {"a": 5.9, "b": 6.506, "c": 6.856, "alpha": 73.89, "beta": 77.69, "gamma": 70.92}, "sites": [["Yb", "2i", 0.2424, 0.2006, 0.3657], ["Mo", "2i", 0.3815, 0.356, 0.7643], ["O", "2i", 0.0944, 0.5201, 0.6989], ["O", "2i", 0.3608, 0.251, 0.0292], ["O", "2i", 0.4197, 0.4775, 0.3077], ["O", "2i", 0.475, 0.1312, 0.63], ["Cl", "2i", 0.0007, 0.9652, 0.2716]], "relaxed_in": "r²SCAN", "starting_structure": "a calculated one from the Materials Project"}, "values": {"curie_temperature_K": null}, "ground_state": {"method": "r²SCAN", "program": "dft", "energy_above_hull_meV_per_atom": 0, "magnetic_order": "ferromagnetic", "kind_of_order_is_decided_in_this_method": false}, "notes_on_the_results": {"notes": ["The fit is too poor for any of the figures below to be given as a value. Such a misfit comes from couplings of more than two spins, from orbitals that are filled differently in different orders, or from longer couplings than could be fitted.", "They are fitted to E = −Σ J e·e over pairs of unit vectors, so a positive J favours parallel spins. There are 7 couplings, out to 6.3 Å, which take in those of longer bonds. Of the couplings, 6 are too small to tell from none, and taken as none. The fit misses the energies by 0.09 meV per spin, where those energies span 0.46 meV per spin. The spins are Yb 1.0 μB, by the orders' net moments. Spin–orbit coupling is left out, and the functional describes the f moments of Yb badly, so what follows may be far from the truth.", "The chief couplings in meV, each with the first atom's number of such neighbours: Yb–Yb +0.21 (1 at 4.28 Å).", "All of one atom's couplings add up to: Yb +0.21 meV.", "In the model this order is stable against every small turn, so no spiral, canting or other order lies lower.", "In a classical Monte Carlo (UppASD) it is disordered even at a twenty-fifth of the 0.80 K of mean field, so no ordering temperature or magnons are given. Its couplings of over a twentieth of the strongest join the spins only into small groups. The Curie–Weiss temperature is +0.80 K.", "The remaining notes are on the crystal's structure and ground state.", "The crystal's relaxation began in space group C2/m with 14 atoms in the primitive cell, and didn't keep that symmetry.", "Learned potentials relaxed some other structures of this formula and put them higher, and DFT didn't calculate them, so one may still be lower.", "The magnetic order is undecided, since the lowest states are too close to rank with confidence."]}, "run_times": {"this_property": ["r²SCAN single point, 18 runs (spin-polarised): from 64 s (28 atoms, 48 k-points) to 8.6 min (56 atoms, 24 k-points) on 16 vCPUs (AMD EPYC), summing to 69 min.", "UppASD, classical Heisenberg Monte Carlo temperature scan with the model's ground state and spin waves (4 spins and 2 couplings per cell, supercells of some thousands of spins): 7 s on 16 vCPUs (AMD EPYC).", "Together these used 18 vCPU-hours."]}}